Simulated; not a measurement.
{"title": "Electromigration: the electrons' wind on Al as it jumps into a vacancy of NiAl", "method": "Plane-wave PAW DFT, at 570 eV with a Fermi–Dirac smearing of 0.1 eV and no spin–orbit coupling, in a cell of 108 sites at the cold lattice. r²SCAN relaxed this named jump's ends, from shaken starts, and its path, by a nudged elastic band of five images that also tried three routes to the side, and searched its start and top for lower electronic states. Other routes through the crystal weren't searched here. On a spline through that band, and with no further relaxation, 11 images (half of them by symmetry) gave self-consistent Hamiltonians on 4×4×4 k-points, which the program projected on s, p and d orbitals on 2×2×2. The highest energy is that of a parabola through the top three. The wind is from our own script, and not from that program. It sets each Hamiltonian into the infinite crystal, solves for the scattered waves at the Fermi level (broadened by 0.06 eV) to all orders, fills them as a current would with one relaxation time for all, and sums their work on the atom and its yielding neighbours. Between images it interpolates the Hamiltonians by a cubic, and takes more points of that wherever the force peaks. PBEsol, RPBE and LAK take the same path, scaled to each one's own volume of the crystal, and start from the same spin state. This is a jump in the bulk, whereas atoms in a thin line mostly move along its boundaries and faces. LAK's energies aren't given.", "our tests": "From cells of 64 sites to ones of 108 or 125, r²SCAN's K changed by 1 to 11% for the own atoms of Al, Cu and Mo, by 9 µΩ·cm (over half of a value near zero) for Rh's, and by 40% for Ni in NiAl. From about 100 sites to twice as many, it changed by 7% for that jump and by 4% for one of Al in CuAl2. Twice as many images changed it by 2% or less for Mn in Cu and Nb in Al3Nb, by 3 and 12 µΩ·cm (17% and nearly all, of values near zero) for Ir in IrAl and Rh in RhSi, and by 6 to 48% for Co in Cu, Rh, Ir, W and Co2Si, whose electronic state seems to switch on the way. A band of 11 images changed it by at most 5% in five crooked jumps, and twice the broadening raised Mo's by 11%. On unrelaxed jumps in PBEsol, a rough second route through the program's own linear response gave the force at the top within about 15% in Cu and Al and 35% in Mo. The single relaxation time is untested, and matters most where electrons and holes nearly cancel.", "lab check": "This method missed its lab check. Against 14 firmly measured effective charges times resistivities, nearly all in noble or simple metals, the main method had the wrong sign in 1 (sodium, whose cold cell distorted), and erred by a factor of 1.7 on average, with a wrong sign counted as tenfold. Against 14 less certain ones it had the wrong sign in 4, and the factor was 3.3. In transition metals its sign was wrong in 3 of 4. Most measurements include the direct force, and laboratories differ severalfold. We found none for Ru, Mo, Rh, Ir, W or a compound.", "host": {"formula": "NiAl", "structure": "CsCl type", "space group": "Pm-3m (221)", "a, b and c in r²SCAN, Å": [2.864, 2.864, 2.864]}, "jump": {"sites": "from the Al site to another", "length, Å": 2.86, "in units of a, b and c": [1.0, 0.0, 0.0], "its path, in r²SCAN": "With its copies this jump leads through the whole crystal."}, "result": {"about": "K is the current's work over the whole jump, divided by the jump's length, the charge e and the current density. It's negative where the atom is pushed along the electrons' flow, towards the anode, and K over the metal's resistivity is the wind's part of this jump's effective charge Z*. The field's direct force isn't in it. An element's measured Z* combines all the jumps that carry it through the crystal, and a solute's also has the flow of vacancies around it.", "the wind's coefficient K, in µΩ·cm, for a current along the jump": {"r²SCAN": 25, "PBEsol": 22, "RPBE": 18, "LAK": 28}, "K with the Fermi level 0.05 eV lower and higher, in r²SCAN": [26, 24], "direction": "The direction is uncertain, as a value lies within 20 µΩ·cm of zero or changes sign with the Fermi level. K's real sign may be the opposite, since this method often had the wrong sign against the few, uncertain measurements in transition metals.", "the size of its mean force at 10 MA/cm², in r²SCAN, eV/µm": 0.025, "the highest energy over the start, with no current, eV": {"r²SCAN": 1.55, "PBEsol": 1.36, "RPBE": 1.29}, "rates": {"about": "The common logarithm of (kT/h) exp(−E/kT), per second, for this jump once the vacancy is there, with the highest energy as E. The prefactor is assumed, so it may be a power of ten or two off. In our tests, larger cells changed such barriers by up to 7%, or by up to about 2.5 powers of ten at 105 °C.", "105 °C": {"r²SCAN": -7.8, "PBEsol": -5.2, "RPBE": -4.3}, "400 °C": {"r²SCAN": 1.5, "PBEsol": 3.0, "RPBE": 3.5}}}, "along the path, in r²SCAN": {"the atom's progress along the jump at each image, Å": [0.03, 0.22, 0.47, 0.78, 1.11, 1.43, 1.76, 2.08, 2.39, 2.64, 2.83], "energy at each image, eV": [0.0, 0.12, 0.46, 0.97, 1.4, 1.55, 1.4, 0.97, 0.46, 0.12, 0.0], "K in each stretch between images, µΩ·cm": [71, 50, 34, 7, -9, -9, 7, 34, 50, 71], "its nearest atoms in r²SCAN, Å": {"at the start": ["4 Ni at 2.46", "4 Ni at 2.49", "4 Al at 2.86", "1 Al at 2.89"], "at the top": ["4 Ni at 2.28"]}, "the whole defect's resistivity, µΩ·cm per at.%": {"by our script, with Ziman's formula, along the jump": {"at the start": 5.06, "at the middle image": 6.29}, "at the start, as a mean over directions": {"by that formula": 5.01, "by the program's own solver, in r²SCAN": 5.16}}}, "series": ["The electrons' wind on the host atoms in conductors for wiring"], "structures, in r²SCAN": {"crystal": {"primitive vectors, Å": [[2.864, 0.0, 0.0], [0.0, 2.864, 0.0], [0.0, 0.0, 2.864]], "atoms, Å": ["Ni 0 0 0", "Al 1.432 1.432 1.432"], "supercell, in primitive vectors": [[3, 0, 3], [0, 3, 3], [0, -3, 3]]}, "the jump's two sites, Å": [[1.432, 1.432, 1.432], [4.2961, 1.432, 1.432]], "the atom and its nearest at the start, from its first site": ["Al 0.03 0 0.001", "Ni 1.448 1.417 -1.416", "Ni 1.447 -1.419 1.418", "Ni 1.448 -1.417 -1.417", "Ni 1.448 1.419 1.418", "Ni -1.428 -1.428 -1.429", "Ni -1.428 -1.428 1.43", "Ni -1.428 1.428 -1.429", "Ni -1.428 1.428 1.43", "Al 0.008 0 2.857", "Al 0.008 2.857 0", "Al 0.009 -2.857 0", "Al 0.008 0 -2.857", "Al -2.861 0 0.001", "Al 2.865 0 2.835", "Al 2.865 2.836 0", "Al 2.866 0 -2.835", "Al 2.865 -2.836 0"], "the atom and its nearest at the top, from its first site": ["Al 1.432 0 0", "Ni 1.432 1.612 -1.612", "Ni 1.432 1.612 1.612", "Ni 1.432 -1.612 1.612", "Ni 1.432 -1.612 -1.612", "Al 0.026 2.833 0", "Al 2.838 2.833 0", "Al 0.025 0 2.833", "Al 2.839 0 -2.833", "Al 2.838 -2.834 0", "Al 0.026 0 -2.835", "Al 0.026 -2.834 0", "Al 2.838 0 2.835", "Ni -1.392 1.423 -1.423", "Ni 4.256 1.423 1.423", "Ni -1.392 -1.423 -1.423", "Ni 4.256 -1.423 1.423", "Ni -1.393 1.425 1.425", "Ni 4.257 1.425 -1.425", "Ni -1.393 -1.425 1.425", "Ni 4.257 -1.426 -1.425"]}, "run_times": ["r²SCAN relaxation of the perfect crystal (2 atoms): 6 s on 8 vCPUs (AMD EPYC).", "r²SCAN relaxations and nudged elastic band in the DFT code (107 atoms): 2,601 s on 16 vCPUs (AMD EPYC).", "r²SCAN single points along a jump, with their models in local orbitals, in the DFT code (107 atoms): 1,979 s on 32 vCPUs (Intel Xeon).", "PBEsol stresses of the perfect crystal, for its volume, in the DFT code (2 atoms): 8 s on 8 vCPUs (AMD EPYC).", "PBEsol single points along a jump, with their models in local orbitals, in the DFT code (107 atoms): 463 s on 32 vCPUs (AMD EPYC).", "RPBE stresses of the perfect crystal, for its volume, in the DFT code (2 atoms): 9 s on 8 vCPUs (AMD EPYC).", "RPBE single points along a jump, with their models in local orbitals, in the DFT code (107 atoms): 448 s on 32 vCPUs (AMD EPYC).", "LAK stresses of the perfect crystal, for its volume, in the DFT code (2 atoms): 10 s on 8 vCPUs (AMD EPYC).", "LAK single points along a jump, with their models in local orbitals, in the DFT code (107 atoms): 778 s on 32 vCPUs (AMD EPYC).", "r²SCAN residual resistivity in the DFT code (107 atoms): 84 s on 16 vCPUs (AMD EPYC)."]}